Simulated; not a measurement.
{"formula": "K2CuBr2Cl2", "space_group": "Cmmm", "property": "refractive index and optical absorption", "method": {"name": "r²SCAN+rVV10 by independent particles, moved to HSE06's gap, without excitons, local fields, phonons or spin–orbit coupling", "program": "dft", "known_error": "We have no test on magnets, and in our tests on 54 other crystals with direct gaps over 1.2 eV, it missed the refractive index measured below the gap by 3% on average."}, "notes": ["The onsets share the error of HSE06's gap. In our tests on 44 magnetic insulators of 3d metals, HSE06 missed the measured gap, mostly an edge of absorption, by 0.7 eV on average, and was usually too wide.", "The remaining notes are on the crystal's structure and ground state.", "A non-collinear magnetic order, of which none was calculated, may be lower.", "Without a U, the gap in r²SCAN+rVV10 of a compound with moments on an open d shell can be several times too narrow.", "r²SCAN+rVV10 can choose the wrong magnetic order, or give one to a crystal that really has none."], "caution": "Some of these results are doubtful; see the notes after them.", "structure": {"cell": {"a": 9.615, "b": 10.675, "c": 4.098}, "sites": [["K", "4e", 0.25, 0.25, 0], ["Cu", "2c", 0.5, 0, 0.5], ["Br", "4h", 0.2465, 0, 0.5], ["Cl", "4j", 0, 0.2885, 0.5]], "relaxed_in": "r²SCAN+rVV10", "starting_structure": "a calculated one, made by putting other elements into a structure from the Materials Project or the Crystallography Open Database and relaxing it with the learned potential PET-OMat"}, "values": {"refractive_index_at_long_wavelengths": 1.76, "electronic_permittivity": 3.08, "refractive_index_at_589_nm": 1.89, "refractive_index_at_589_nm_by_polarisation": {"along a": 2.05, "along b": 1.99, "along c": 1.61}, "birefringence_at_long_wavelengths": 0.269, "birefringence_at_589_nm": 0.435, "abbe_number": null, "onset_of_direct_absorption_at_1_per_μm_eV": 2.56, "onset_above_band_gap_eV": 0.14, "onset_of_direct_absorption_at_10_per_μm_eV": 2.56, "direct_absorption_at_589_nm_per_μm": 0, "efficiency_of_an_ideal_solar_cell_0.5_μm_thick_by_direct_absorption_percent": 7.0}, "ground_state": {"method": "r²SCAN+rVV10", "program": "dft", "energy_above_hull_meV_per_atom": 17, "magnetic_order": "antiferromagnetic"}, "notes_on_the_results": {"notes": ["Every transition is moved up by 1.42 eV, which makes the least direct gap 2.56 eV, as in HSE06. The band gap in HSE06 is 2.42 eV, and without phonons nothing is absorbed between the two.", "The transition across r²SCAN+rVV10's least direct gap is forbidden or nearly so: its Kane energy 2|p|²/m is under 0.01 eV. The first transition at that point whose mean Kane energy is 1 eV or more lies 2.77 eV higher. But absorption is strong just above that gap, so the transition across the least direct gap doesn't describe the edge.", "Up to 10 eV, the mean ε₂, smoothed by 0.1 eV, has peaks of 2.8 at 3.6 eV, 2.6 at 5.4 eV and 1.7 at 7.5 eV.", "The mean index rises by 0.8770 from 656 to 486 nm, for an Abbe number of 1.0, which doesn't count, since the crystal absorbs at or near those wavelengths.", "Sunlight (AM1.5G) offers 7.2 mA/cm² above the band gap of 2.42 eV, of which a film 500 nm thick on a mirror, with no reflection at its front, absorbs 3.6 by direct transitions. With only the radiative loss of a perfect absorber with that gap, a film's efficiency would be 7.0%. That is as uncertain as the absorption near the edge.", "The shift exceeds the gap that it corrects, so the strength of the absorption near the edge is uncertain. Where that absorption is strong, the index is uncertain too, even at long wavelengths. In a magnet one shift for all transitions is crude, and those within an ion's own shell, which colour many such crystals, are missing."]}, "run_times": {"this_property": ["HSE06 single point with band energies (14 atoms, 3×3×3 k-mesh, bands at 7 k-points, spin-polarised): 75 s on 16 vCPUs (Intel Xeon).", "r²SCAN+rVV10 single point with independent-particle optics (14 atoms, 96 k-points, 48-point k-mesh for the optics, 139 bands, k·p interpolation between the k-points, spin-polarised): 35 s on 16 vCPUs (AMD EPYC).", "r²SCAN+rVV10 single point with independent-particle optics (14 atoms, 96 k-points, 1 k-point for the optics, 23 empty bands, spin-polarised): 33 s on 16 vCPUs (Intel Xeon).", "Together these used 38 vCPU-minutes."]}}